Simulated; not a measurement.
{"formula": "SrB2S4", "space_group": "Cc", "property": "Bader charges", "method": {"name": "r²SCAN, with Bader's analysis of the density", "program": "our DFT code", "known_error": "In our tests on over 100 crystals, our DFT code's and VASP's mean charges of an element differed by 0.01 e in the median, and by about 0.3 e at most, in perchlorates, where our DFT code's match a calculation with all the electrons."}, "notes": ["Sites are numbered by element in the order of the structure's list, and are given only where an element's atoms differ by 0.05 e or more.", "A Bader charge is not an oxidation state: in a salt it's usually smaller, and in an alloy it also counts how the atoms share the space.", "Our own script averages the atoms' charges, and gives any maximum of the density on a bond between two like atoms of a non-metal or metalloid to those atoms.", "The remaining notes are on the crystal's structure and ground state.", "The gap in r²SCAN is typically 20 to 30% too narrow, by our tests."], "values": {"mean_charges_e": {"Sr": 1.61, "B": 1.71, "S": -1.26}, "charges_of_unlike_sites_e": {"B1": 1.65, "B2": 1.77, "S1": -1.31, "S2": -1.21, "S3": -1.24, "S4": -1.27}, "mean_basin_volumes_Å3": {"Sr": 20.4, "B": 3.8, "S": 28.3}}, "structure": {"cell": {"a": 6.527, "b": 15.274, "c": 6.018, "beta": 109.6}, "sites": [["Sr", "4a", 0, 0.157, 0], ["B", "4a", 0.0759, 0.4813, 0.8921], ["B", "4a", 0.3023, 0.1357, 0.5715], ["S", "4a", 0.0993, 0.2189, 0.5142], ["S", "4a", 0.2606, 0.4921, 0.7073], ["S", "4a", 0.3189, 0.0555, 0.7965], ["S", "4a", 0.4671, 0.1373, 0.381]], "relaxed_in": "r²SCAN", "starting_structure": "a guess, made by putting other elements into another crystal's structure, and relaxing or resizing it with learned potentials"}, "ground_state": {"method": "r²SCAN", "program": "our DFT code", "energy_above_hull_meV_per_atom": 9, "magnetic_order": "none"}, "notes_on_the_results": {"notes": ["The remaining notes are on the crystal's structure and ground state.", "The crystal lies 9 meV per atom above another structure of this formula, a measured one (COD 4027828) in space group P2_1/c."]}, "run_times": {"this_property": ["Our DFT code, r²SCAN single point with Bader charges (14 atoms, 135 k-points): 36 s on 4 vCPUs (AMD EPYC)."]}}